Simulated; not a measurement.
{"molecule": "ScEt3", "what": "The cross section and rate for the ionisation of triethylscandium by electrons, with its polarisability, in the gas", "formula": "C6H15Sc", "ligands": {"Et": "ethyl"}, "about": "Each species is calculated as one molecule in vacuum, in its lowest form found. Molecules are chosen to fill series, and some have never been made.", "note": "ScEt3 has 3 further Sc–C contacts at a bonding distance (2.54, 2.55, 2.56 Å) and 3 further Sc–H contacts at a bonding distance (2.23, 2.24, 2.25 Å).", "series": ["The ions of MEt3, in the gas", "The ions of ScEt2X, in the gas", "The ions of ScX3, in the gas", "The ions of ScH₃₋ₙEtₙ, in the gas", "The ions of ScEt₃₋ₙClₙ, in the gas", "The ions of ScEt₃₋ₙ(NH2)ₙ, in the gas", "The ions of ScEt₃₋ₙ(OH)ₙ, in the gas"], "method": {"structure": "The lowest form found of the neutral, a singlet, from starts that the learned potential OrbMol-v2 proposed. It was relaxed in ωB97X-D3(BJ), in PySCF.", "cross_section": "The binary-encounter-Bethe (BEB) model of Kim and Rudd (Phys. Rev. A 50, 3954), a formula with no fitted constant, on the binding and kinetic energies of Hartree–Fock orbitals from PySCF 2.15.1. Those are in def2-TZVP. The level with the largest share (96%) of the orbital that ωB97X-D3(BJ)'s ion lacks is moved to ωB97M-V's vertical ionisation energy, as is any that lies above that, and the others keep Hartree–Fock's energies, which are often too deep. The rates depend strongly on those levels, so they're rougher than the peak. It's the total over all the ions that a collision gives, but leaves out excitation followed by autoionisation. Orbitals of like energies are listed together. Atoms beyond Ne have that basis uncontracted, and SBKJC core potentials, after Huo and Kim (Chem. Phys. Lett. 319, 576). Ionisation from those cores is left out.", "on_G₀W₀'s_levels": "The same sum, on ωB97X-D3(BJ)'s orbitals in that basis, with their binding energies from PySCF's G₀W₀ (density-fitted, by analytic continuation), and with no level moved. Each estimates a band of the photoelectron spectrum, without spin–orbit coupling, though beyond about 20 eV a real band often breaks up into satellites. Levels that DFT puts deeper than 40 eV only keep DFT's energies, and are marked so. A level's make-up is Löwdin's, in the free atoms' orbitals.", "dipole_and_polarisability": "ωB97M-V without its VV10 term, in PySCF, with all electrons in x2c-TZVPPall and diffuse functions. The polarisability is the electronic part alone, from the dipole in small static fields."}, "checks_against_measurements": ["On 1 measured peak cross section of a transition metal's compound, BEB on Hartree–Fock's levels is off by 0.30 Å² (2.0%), but that is too few to judge. BEB on G₀W₀'s levels is off by 9.7%.", "The rates, and the cross sections away from the peak, aren't checked.", "On 23 measured first photoelectron bands of transition metals' compounds (mostly closed shells), G₀W₀ is off by a mean of 0.25 eV (2.6%) and at most 0.7 eV, which passes the limit of 5% that was set beforehand. Their deeper levels aren't checked.", "On 16 measured polarisabilities (of hydrides, halides, three metallocenes and OsO4), ωB97M-V is off by a mean of 0.31 Å³ (3.6%), which passes the limit of 6% that was set beforehand, as do its trends. It had no case like this one, so this counts as unchecked."], "vertical_ionisation_energy_eV": {"ωB97M-V": 7.94, "PBE0-D3(BJ)": 7.58, "r²SCAN-D4": 7.37, "B2GP-PLYP-D3(BJ)": 7.77, "CCSD(T)": 7.95}, "Hartree–Fock_orbitals_[binding_eV,kinetic_eV,electrons]": [[8.9, 34.5, 4, "moved to the ionisation energy"], [9.5, 31.5, 2], [13.0, 27.2, 6], [13.7, 31.1, 4], [14.0, 30.5, 2], [15.7, 26.6, 4], [16.2, 24.2, 6], [16.5, 23.5, 2], [22.1, 33.1, 6], [27.4, 34.5, 6], [43.3, 56.6, 6], [71.0, 32.4, 2], [304.9, 435.9, 12]], "BEB_cross_section_Å²": {"8 eV": 0.0236, "10 eV": 0.998, "12 eV": 2.14, "15 eV": 4.23, "20 eV": 8.87, "30 eV": 15.5, "50 eV": 20.6, "70 eV": 21.5, "100 eV": 20.8, "200 eV": 16.2, "500 eV": 9.43, "1000 eV": 5.69}, "its_peak": {"eV": 70, "Å²": 21.5}, "BEB_rate_coefficient_for_Maxwellian_electrons_m³_per_s": {"kT = 2 eV": {"value": 1.1e-15, "with_the_methods'_highest_and_lowest_ionisation_energies": [1.1e-15, 1.6e-15]}, "kT = 3 eV": {"value": 6.8e-15, "with_the_methods'_highest_and_lowest_ionisation_energies": [6.8e-15, 8.4e-15]}, "kT = 5 eV": {"value": 3.6e-14, "with_the_methods'_highest_and_lowest_ionisation_energies": [3.5e-14, 4e-14]}, "kT = 10 eV": {"value": 1.6e-13, "with_the_methods'_highest_and_lowest_ionisation_energies": [1.6e-13, 1.7e-13]}}, "on_G₀W₀'s_levels": {"G₀W₀_levels_[binding_eV,kinetic_eV,electrons,make-up]": [[8.0, 37.3, 4, "70% C 2p"], [8.6, 34.1, 2, "67% C 2p"], [12.3, 27.9, 6, "52% C 2p, 45% H 1s"], [12.8, 31.9, 4, "71% C 2p, 25% H 1s"], [13.0, 31.3, 2, "71% C 2p, 23% H 1s"], [14.6, 27.4, 4, "64% C 2p, 30% H 1s"], [15.1, 24.8, 6, "63% C 2p, 31% H 1s"], [15.4, 23.9, 2, "62% C 2p, 32% H 1s"], [19.5, 34.0, 6, "38% C 2s, 35% H 1s"], [23.8, 35.4, 6, "58% C 2s, 30% H 1s"], [37.3, 55.9, 6, "98% Sc 3p"], [60.6, 32.1, 2, "96% Sc 3s", "DFT's"], [279.0, 435.5, 12, "99% C 1s", "DFT's"]], "BEB_cross_section_Å²": {"10 eV": 1.07, "12 eV": 2.21, "15 eV": 4.82, "20 eV": 10.2, "30 eV": 17.5, "50 eV": 22.9, "70 eV": 23.8, "100 eV": 22.8, "200 eV": 17.7, "500 eV": 10.3, "1000 eV": 6.17}, "its_peak": {"eV": 69, "Å²": 23.8}, "BEB_rate_coefficient_for_Maxwellian_electrons_m³_per_s": {"kT = 2 eV": 1.2e-15, "kT = 3 eV": 7.6e-15, "kT = 5 eV": 4e-14, "kT = 10 eV": 1.8e-13}, "agreement": "Its first level, at 8.01 eV, is 1% above ωB97M-V's vertical ionisation energy. Its peak is 10% above that on Hartree–Fock's levels, and its rate at kT = 3 eV is 11% above theirs."}, "in_ωB97M-V": {"dipole_moment_D": 0.88, "mean_polarisability_Å³": 17.1}, "atoms_in_ωB97X-D3(BJ)_Å": "Sc 0.000 0.000 0.000; C -2.496 -0.350 -0.356; C -1.462 -1.400 -0.785; H -3.463 -0.743 -0.001; H -2.713 0.378 -1.157; H -2.164 0.273 0.527; H -1.552 -1.643 -1.855; H -1.577 -2.327 -0.198; C 1.738 -1.249 1.375; C 0.685 -0.342 2.031; H 2.670 -0.706 1.148; H 2.009 -2.154 1.942; H 1.406 -1.687 0.388; H 1.154 0.424 2.665; H -0.013 -0.934 2.649; C -0.015 2.503 -0.541; C 0.999 1.534 -1.167; H -0.391 2.163 0.468; H 0.364 3.512 -0.313; H -0.917 2.625 -1.164; H 2.021 1.755 -0.812; H 0.989 1.586 -2.266", "run_times": ["ωB97X-D3(BJ) relaxations of a neutral species, with its vibrations, and its single points in four functionals and with spin–orbit coupling, and its ions at that structure, its Hartree–Fock orbitals and its dipole in small fields, in PySCF (22 atoms): 704 s on 8 vCPUs (AMD EPYC).", "ωB97X-D3(BJ) single points of a neutral and its cation, with the neutral's Hartree–Fock orbitals and G0W0 levels, in PySCF (22 atoms): 188 s on 8 vCPUs (AMD EPYC)."]}